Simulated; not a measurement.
{"formula": "Rb4AgAuBi2", "space_group": "C2/m", "property": "effective masses", "method": {"name": "r²SCAN+rVV10 without spin–orbit coupling or phonons, as the bare bands' conductivity masses, averaged over each edge's carriers at 300 K", "program": "The DFT code and BoltzTraP2 26.3.1", "known_error": "Without spin–orbit coupling, masses in compounds of Tl, Pb, Bi, Po or At can be far off, and in our tests on two lead chalcogenides were about four times the measured ones or more."}, "notes": ["A carrier's mass is the harmonic mean over directions.", "The distance to the next band is the least at one k-point, among the states within 0.1 eV of the edge.", "Spin–orbit coupling on its heavy atoms can change the masses markedly.", "Coordinates of k are in the reciprocal axes of the conventional cell.", "The remaining notes are on the crystal's structure and ground state.", "The gap in r²SCAN+rVV10 is typically 20 to 30% too narrow, by our tests.", "With spin–orbit coupling a gap in r²SCAN+rVV10 is usually too narrow, so it needn't be nearer the real one than the gap without."], "values": {"electron_mass_mₑ": 0.24, "electron_masses_by_direction_mₑ": {"at 9° from [101]": 0.2, "at 20° from [10−1]": 0.26, "along b": 0.29}, "electron_density_of_states_mass_mₑ": 0.23, "effective_density_of_conduction_states_at_300_K_per_cm3": 2.8e+18, "conduction_bottom_at": "Γ", "distance_to_the_next_conduction_band_eV": 0.14, "hole_mass_mₑ": 2.6, "hole_masses_by_direction_mₑ": {"at 19° from [101]": 1.7, "at 20° from c": 2.4, "along b": 5.9}, "hole_density_of_states_mass_mₑ": 6.2, "effective_density_of_valence_states_at_300_K_per_cm3": 3.8e+20, "valence_top_at": "zone-boundary point k = (0, 1, 0)", "distance_to_the_next_valence_band_eV": 0.08}, "structure": {"cell": {"a": 8.236, "b": 11.052, "c": 6.693, "beta": 90.45}, "sites": [["Rb", "8j", 0.1674, 0.3308, 0.7452], ["Ag", "2a", 0, 0, 0], ["Au", "2c", 0, 0, 0.5], ["Bi", "4i", 0.2659, 0, 0.7514]], "relaxed_in": "r²SCAN+rVV10", "starting_structure": "a calculated one from the Open Quantum Materials Database"}, "ground_state": {"method": "r²SCAN+rVV10", "program": "dft", "energy_above_hull_meV_per_atom": 0, "magnetic_order": "none"}, "run_times": {"this_property": ["r²SCAN+rVV10 single point with band energies, 6 runs (8 atoms, 36 k-points): from 7 s (bands at 263 k-points) to 25 s (bands at 320 k-points) on 16 vCPUs, summing to 71 s.", "BoltzTraP2, band interpolation and Boltzmann transport (8 atoms, 6 bands, 844 irreducible k-points): 24 s on 4 vCPUs (Intel Xeon).", "Together these used 21 vCPU-minutes."]}}